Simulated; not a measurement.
{"formula": "Na3Ca2TaSe6", "space_group": "C2/m", "property": "spin–orbit splittings at the band edges", "method": {"name": "r²SCAN with spin–orbit coupling", "program": "dft", "known_error": "In our tests on 11 semiconductors with no atom heavier than tellurium, r²SCAN's split-off energies were typically 5% under the measured ones (in Carrier and Wei, arXiv:cond-mat/0403409), while its gaps are usually too narrow, and its spin splittings have had only one test against measurement (Sakano et al., arXiv:1205.3005)."}, "notes": ["The bands, and so the gap, were made self-consistent with spin–orbit coupling, with no atom moved.", "The crystal has an inversion, which with time reversal keeps every level twofold, so no band's spins are split.", "Coordinates of k are in the reciprocal axes of the conventional cell.", "The remaining notes are on the crystal's structure and ground state.", "The gap in r²SCAN+rVV10 is typically 20 to 30% too narrow, by our tests.", "With spin–orbit coupling a gap in r²SCAN+rVV10 is usually too narrow, so it needn't be nearer the real one than the gap without."], "structure": {"cell": {"a": 7.037, "b": 12.189, "c": 7.167, "beta": 109.35}, "sites": [["Na", "2a", 0, 0, 0], ["Na", "4g", 0, 0.3284, 0], ["Ca", "4h", 0, 0.1663, 0.5], ["Ta", "2d", 0, 0.5, 0.5], ["Se", "4i", 0.276, 0, 0.7246], ["Se", "8j", 0.2269, 0.3488, 0.7273]], "relaxed_in": "r²SCAN+rVV10", "starting_structure": "a calculated one from the Alexandria database"}, "values": {"r²SCAN_gap_without_the_coupling_eV": 1.28, "r²SCAN_gap_with_the_coupling_eV": 1.11, "valence_top_at": "Γ", "conduction_bottom_at": "zone-boundary point k = (0.5, 0.5, −0.5)", "valence_spin_splitting_meV": 0, "valence_spin_splitting_coefficient_α_eV_Å": 0, "conduction_spin_splitting_meV": 0, "conduction_spin_splitting_coefficient_α_eV_Å": 0}, "ground_state": {"method": "r²SCAN+rVV10", "program": "dft", "energy_above_hull_meV_per_atom": 16, "magnetic_order": "none"}, "notes_on_the_results": {"notes": ["Without the coupling, the valence edge at Γ has three levels within 144 meV. With it, the second pair of levels there lies 88 meV lower than the first, and the third 503 meV lower. The closest fit to one threefold level has a split-off energy of 445 meV. That doesn't count as a value, since without the coupling another level lies 734 meV lower, and the coupling here may be strong enough to mingle the two.", "Without the coupling, the conduction edge isn't a threefold level that lies clear of the other bands, so it gets no split-off energy."]}, "run_times": {"this_property": ["r²SCAN single point, 2 runs (12 atoms): 20 s (36 k-points) and 35 s (135 k-points) on 4 vCPUs (Intel Xeon).", "r²SCAN single point with band energies (12 atoms, 36 k-points, bands at 65 k-points): 13 s on 16 vCPUs (Intel Xeon).", "r²SCAN single point with band energies (12 atoms, 36 k-points, bands at 18 k-points): 9 s on 4 vCPUs (AMD EPYC).", "r²SCAN+SOC single point with band energies (12 atoms, 36 k-points, with a search for the band edges over many further k-points): 25 s on 16 vCPUs (Intel Xeon).", "Together these used 14 vCPU-minutes."]}}